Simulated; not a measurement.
{"step": "Hf(NH2)Cl* → Hf(HCl)(NH)*", "face": "HfN(100)", "about": "Part of a network of reactions for the thermal atomic layer deposition of HfN on itself. The slab was cut from the crystal at rev-vdW-DF2's lattice (a = 4.529 Å), and is 6.9 Å thick, with its lowest 50% of atoms held and Hf and N outermost. In rev-vdW-DF2 it had the lowest surface energy of 6 endings with the film's own formula, of 6 low-index faces that aren't polar, each in its smallest cell. In rev-vdW-DF2's tests of this slab with Cl, CO and an adatom, a finer k-mesh than the energies' moved an energy of adsorption by up to 0.02 eV (1.1%), a wider cell (where the site was the same) by 0.01 eV (0.6%), and more held layers by 0.07 eV (3.0%), where the percentages are of those energies' mean size. Its low work function can bring the program's warning of density in the vacuum, but 7.5 Å more vacuum moved the energies of NH₃, NH₂ and Br by at most 0.001 eV (0.1% of their binding). Vibrations are taken on a rigid slab, so by the reduced mass the stretch of a bond to one of its N, other than H's, can be a quarter or more too low.", "method": "Plane-wave PAW DFT in our DFT code. rev-vdW-DF2 made the structures and vibrations, from starts that learned potentials proposed, and r²SCAN+rVV10, optB88-vdW and RPBE are single points on those structures. optB88-vdW is close kin to rev-vdW-DF2, so their agreement shows little, and RPBE has no dispersion, so it binds large fragments too weakly. A star marks what is adsorbed. Each fragment is alone in its cell on a clean face, where a film that grows is crowded and rough. Energies are electronic, with no zero-point energy unless they say so. The slab is Hf40N40, with its lowest 40 atoms held, in a cell of 1.03 nm² by 25 Å, with a dipole correction. Its k-mesh is 2×2 shifted for structures and 3×3 for energies, which are extrapolated from a Gaussian smearing of 0.2 eV. Each energy had a search for lower electronic states. rev-vdW-DF2's also tested for a magnet, and the other methods have spin only where it found one. Wavenumbers are with the slab held still, so by the reduced mass the stretch of a bond to one of its atoms is too low, by up to about half where that atom is much the lighter. Reactants and products are each at their lowest found, and apart, from runs that aren't among those timed here. Atoms count as bonded within 1.22 times the sum of their covalent radii plus 0.1 Å, and hollows of different stacking aren't told apart.", "search": "The learned potential PET-MAD began 18 scans and 40 guesses with the bonds half made, and refined the lowest, which it also tried at 24 other places. Another learned potential climbed from 32 copies of the lowest tops. DFT tried 2 of the lowest paths, and a lower one may exist. Moves between sites and conformers are taken to be faster than the step. One calculator jumped between all these structures, which is the likely cause of any warning on its trajectory's energy.", "known_errors": ["Against 15 barriers of small molecules on Ru, Rh, Ir and NiAl, derived from measurements (three are those of functionals that match molecular beams, one of them RPBE), the mean absolute error was 0.41 eV (46% of the mean size) in rev-vdW-DF2, 0.50 (55%) in r²SCAN+rVV10, 0.35 (39%) in optB88-vdW and 0.16 (18%) in RPBE. On average rev-vdW-DF2 put the 7 from the gas 0.56 eV (77%) too low, the 5 splittings on the surface 0.29 eV (31%) too low and the 3 recombinations 0.28 eV (22%) too high. In rev-vdW-DF2, 29 differences between them of over 0.2 eV (0.87 on average) were 58% off, and 86% had the right sign. So rev-vdW-DF2 missed our pass mark (0.2 eV and 25%, with differences under 50% off and 85% right in sign). RPBE met it. Trends between faces are barely tested. No measured case had a halogen, a precursor or a large ligand, or was on Mo or a silicide.", "In all 26 whole reactions that were checked against tabulated enthalpies (of metal halides, carbonyls and RuO₄), all four methods put the way from the gaseous precursor to the film too far uphill, by a mean 1.6 to 1.9 eV a molecule (47% to 57% of the mean size). Their spread doesn't show this error, and how it's shared among the steps is unknown.", "A random 162 steps were searched again on PET-MAD alone, about three times as hard and from another seed. In rev-vdW-DF2 its top was over 0.1 eV lower (about 14% of a typical barrier) in 24, and that much higher in 11. Only 10 of the lower ones were converged saddles that lead to the products, and those were at most 0.5 eV lower.", "As a test of the program alone, VASP made r²SCAN+rVV10 single points on the same structures for 1099 steps of smaller fragments without spin. Its barriers differed from our DFT code's by a mean 0.004 eV (0.6% of their mean size), and by at most 0.03."], "outcome": "The top is a saddle that was converged on DFT's forces, with a negative curvature along its mode. DFT relaxations from its two sides gave the structures before and after it. Those could stop at 0.05 eV/Å, so either may be a shelf and no true minimum.", "top_above_the_reactants_eV": {"rev-vdW-DF2": 3.58, "r²SCAN+rVV10": 3.8, "optB88-vdW": 3.6, "RPBE": 3.44, "range": "0.36 eV, 10% of their mean size (0.22 eV without RPBE)"}, "reaction_energy_eV": {"rev-vdW-DF2": 3.35, "r²SCAN+rVV10": 3.58, "optB88-vdW": 3.36, "RPBE": 3.26, "range": "0.32 eV, 9% of their mean size (0.23 eV without RPBE)", "signs": "agree"}, "rates": {"about": "By transition-state theory, at kT/h over the highest in free energy of the top and the two sides, with no tunnelling, diffusion or count of equivalent paths. Where two fragments meet, a constant is per site, and is to be multiplied by both coverages. The adsorbate's atoms vibrate harmonically on a rigid slab, with imaginary modes and those under 50 cm⁻¹ raised to that, which understates the entropy of what is loosely bound.", "°C": [200, 300, 400], "forward": {"rev-vdW-DF2_zero_point_change_to_the_top_eV": -0.19, "rev-vdW-DF2_prefactor_over_the_top_at_300_°C_per_s": "1.4e+14", "log10_rate_constant_per_s": {"rev-vdW-DF2": [-22.1, -15.7, -11.1], "r²SCAN+rVV10": [-24.5, -17.6, -12.8], "optB88-vdW": [-22.4, -15.9, -11.4], "RPBE": [-20.6, -14.4, -10.1], "range": [3.9, 3.2, 2.7], "range_without_RPBE": [2.4, 1.9, 1.7]}}, "backward": {"rev-vdW-DF2_zero_point_change_to_the_top_eV": 0.0, "rev-vdW-DF2_prefactor_over_the_top_at_300_°C_per_s": "2.4e+13", "log10_rate_constant_per_s": {"rev-vdW-DF2": [10.9, 11.4, 11.7], "r²SCAN+rVV10": [10.9, 11.4, 11.8], "optB88-vdW": [10.7, 11.2, 11.6], "RPBE": [11.4, 11.8, 12.1], "range": [0.7, 0.6, 0.5], "range_without_RPBE": [0.2, 0.2, 0.2]}}}, "in_rev-vdW-DF2": {"apart": {"Hf(NH2)Cl*": "Hf to 4 Hf and 1 N; Cl to 1 Hf; N to 1 Hf", "Hf(HCl)(NH)*": "Hf to 4 Hf and 1 N; N to 2 Hf"}, "along_the_path": {"before": {"eV_against_the_top_on_the_structures_mesh": -3.52, "parting_N3–H5_Å": 1.03, "forming_Cl2–H5_Å": 5.04, "bonded": "Hf to 4 Hf and 1 N; Cl to 1 Hf; N to 1 Hf"}, "top": {"eV_against_the_top_on_the_structures_mesh": 0.0, "parting_N3–H5_Å": 2.75, "forming_Cl2–H5_Å": 1.33, "bonded": "Hf to 4 Hf and 1 N; N to 2 Hf"}, "after": {"eV_against_the_top_on_the_structures_mesh": 0.0, "parting_N3–H5_Å": 3.11, "forming_Cl2–H5_Å": 1.35, "bonded": "Hf to 4 Hf and 1 N; N to 2 Hf"}}, "at_the_top": {"bonds_to_the_slab_Å": {"Hf1–N(s)": [2.17], "Hf1–Hf(s)": [3.0, 3.0, 3.25, 3.26], "N3–Hf(s)": [2.37, 2.43]}, "own_bonds_Å": {"Hf1–Cl2": 2.75, "Hf1–N3": 1.99, "N3–H4": 1.03, "Cl2–H5": 1.33}, "bader_charge_e": -0.34, "bader_charges_e": {"Hf1": 0.96, "Cl2": -0.37, "N3": -1.49, "H4": 0.3, "H5": 0.26}, "work_function_eV": {"clean": 2.87, "with_it": 2.75}, "d_band_centre_of_the_bonded_atoms_when_clean_eV": 1.44, "largest_move_of_a_slab_atom_Å": 0.19, "wavenumbers_cm-1": "124i 20 49 88 91 98 111 164 173 361 568 655 667 2179 3307", "structure_Å": "Hf1 0.00 0.00 2.07; Cl2 0.32 0.16 4.81; N3 1.87 0.66 1.86; H4 2.66 0.92 2.46; H5 1.55 0.63 4.59; Hf(s) -1.72 1.22 -0.06; Hf(s) -0.65 -2.01 -0.06; Hf(s) 2.39 -0.85 0.03; Hf(s) 1.41 2.10 0.03; N(s) 0.27 0.09 -0.08"}}, "run_times": ["a search for a fragment's poses with the learned potential PET-MAD (85 atoms): 245 s on 16 vCPUs (Intel Xeon).", "a search for a step's saddles with the learned potential PET-MAD (85 atoms): 1,424 s on 16 vCPUs (Intel Xeon).", "rev-vdW-DF2 search for a saddle and its ends in our DFT code, with the learned potential PET-MAD choosing the steps (85 atoms): 10,901 s on 16 vCPUs (Intel Xeon).", "rev-vdW-DF2 relaxation of a slab in our DFT code (80 atoms): 41 s on 16 vCPUs (AMD EPYC).", "rev-vdW-DF2 single point on a slab in our DFT code, with a search for lower electronic states, 3 runs (80 to 85 atoms): 50 to 921 s each on 16 vCPUs (AMD EPYC, Intel Xeon).", "r²SCAN+rVV10 single point on a slab in our DFT code, with a search for lower electronic states, 2 runs (80 to 85 atoms): 185 to 252 s each on 16 vCPUs (AMD EPYC).", "optB88-vdW single point on a slab in our DFT code, with a search for lower electronic states, 2 runs (80 to 85 atoms): 68 to 143 s each on 16 vCPUs (AMD EPYC, Intel Xeon).", "RPBE single point on a slab in our DFT code, with a search for lower electronic states, 2 runs (80 to 85 atoms): 60 to 74 s each on 16 vCPUs (AMD EPYC).", "searches for saddles and their ends with a learned potential, and not DFT (85 atoms): 26 s on one shared H100.", "rev-vdW-DF2 force constants of an adsorbate by finite differences in our DFT code (85 atoms): 1,527 s on 16 vCPUs (Intel Xeon)."]}